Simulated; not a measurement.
{"formula": "CuHg2GaSe4", "space_group": "I-4", "property": "optical response and colour of a metal", "method": {"name": "r²SCAN+rVV10", "program": "dft", "known_error": "In our tests on 21 metals, its reflectance near 633 nm missed the measured one by 4 percentage points in the median, but by 19 to 28 in copper, TiN and AuAl₂, and in an earlier test by 38 in VN."}, "notes": ["The spectrum is that of independent particles, without local fields or spin–orbit coupling. The free electrons' damping isn't calculated, but taken as 0.1 eV. The transitions between bands are smeared by 0.1 eV, and their lifetimes, which would smooth peaks and dips, are left out.", "A reflectance is a flat surface's at normal incidence, and the colour is that of its mirror reflection in daylight. They and ε are means over polarisations. The film is free-standing and has that mean ε, and the sunlight is AM1.5G. The sphere is far smaller than the wavelength, and a value for a range is a mean over photon energy.", "The remaining notes are on the crystal's structure and ground state.", "r²SCAN+rVV10 puts Cu's and Ag's filled d levels too high, so such a compound's gap is typically 0.6 to 1.1 eV too narrow, and can close."], "caution": "Some of these results are doubtful; see the notes after them.", "structure": {"cell": {"a": 5.9, "c": 11.474}, "sites": [["Cu", "2a", 0, 0, 0], ["Hg", "2b", 0, 0, 0.5], ["Hg", "2c", 0, 0.5, 0.25], ["Ga", "2d", 0, 0.5, 0.75], ["Se", "8g", 0.2115, 0.2487, 0.8768]], "relaxed_in": "r²SCAN+rVV10", "starting_structure": "a calculated one from the Alexandria database"}, "values": {"unscreened_plasma_energy_of_free_electrons_eV": null, "polarisation_of_plasmon_and_onset": "none, as they are those of the mean ε", "lowest_plasmon_eV": null, "interband_onset_eV": null, "reflectance_percent": {"450 nm": 28, "550 nm": 31, "633 nm": 35, "650 nm": 36}, "permittivity_at_633_nm": {"ε1": 9.4, "ε2": 8.9}, "interband_ε2": {"0.5 eV": 3.7, "0.75 eV": 3.4, "1 eV": 3.3, "1.25 eV": 3.4, "1.5 eV": 4.1, "2 eV": 8.7, "3 eV": 5.6, "5 eV": 8.2}, "colour_CIELAB": {"L*": 63, "a*": 2, "b*": 6, "C*": 6}, "sunlight_absorbed_by_an_opaque_piece_percent": 69, "daylight_through_a_10_nm_film_percent": 47, "width_of_hyperbolic_range_eV": 0.0, "absorption_of_a_small_sphere_in_water_um2_per_um3": {"400 to 700 nm": 11, "700 to 1350 nm": 2.4}, "mean_interband_ε2_from_800_to_2500_nm": 3.5}, "ground_state": {"method": "r²SCAN+rVV10", "program": "dft", "energy_above_hull_meV_per_atom": 10, "magnetic_order": "none"}, "notes_on_the_results": {"notes": ["In this method it is a semimetal, whose few free carriers depend on how the Fermi level is smeared. Their plasma energy comes out about 0.1 eV, which is too rough to count as a value, and the plasmon gets none either.", "Up to 8 eV, the mean ε₂ of the transitions between bands has local peaks of 8.9 at 2.0 eV and 8.4 at 4.9 eV. It is already over 1 at 0.3 eV, the lowest energy that is looked at, so no onset is given.", "The absorption of a small sphere of it in water has no strong, clear peak between 0.5 and 5 eV, but rises to 38 μm² per μm³ by 5 eV. The sphere's plasmon needs ε₁ near −3.5 and a small ε₂.", "From 6.92 eV to 7.04 eV, ε₁ is negative for one polarisation and positive for another. But to count as hyperbolic it has to be larger in size than ε₂ in both, and no such range is 0.05 eV wide. Within that stretch it comes nearest at 6.95 eV, where ε is −0.14 + 6.6i across c and 0.16 + 7.4i along c."]}, "run_times": {"this_property": ["r²SCAN+rVV10 single point with independent-particle optics (8 atoms, 288 k-points, 56 empty bands): 26 min on 4 vCPUs (AMD EPYC)."]}}